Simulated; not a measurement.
{"formula": "Ba3Al2PuO8", "space_group": "P-3m1", "property": "magnetic ground state among collinear orders", "method": {"name": "r²SCAN+U (U = 1 eV on Pu)", "program": "dft", "known_error": "Our tests don't give its error for the magnetic order of a compound of Np or Pu, and it can choose the wrong order, or give one to a crystal that really has none."}, "notes": ["The moments are spins alone, and a site's is that within a sphere whose radius is about 0.4 of its atom's shortest bond.", "The values with spin–orbit coupling rest on a further run, with no atom moved and the spins started along c. All the others leave it out. A small change in an actinide's spin doesn't show that the coupling matters little.", "The moments on plutonium are the spins alone, without the orbital moment, which opposes the spin and is usually as large or larger. The real moments on plutonium, and their order, may be quite different, or they may vanish."], "caution": "Some of these results are doubtful; see the notes after them.", "values": {"magnetic_order": "ferromagnetic", "kind_of_order_is_decided_in_this_method": false, "net_moment_μB_per_formula_unit": 4.0, "magnetisation_T": 0.21, "site_moments_μB": {"Pu": 3.55}, "with_spin_orbit": {"sizes_of_spin_moments_μB": {"Pu": 3.37}, "net_spin_moment_μB_per_formula_unit": 3.84}, "without_it_on_the_same_k_points": {"sizes_of_spin_moments_μB": {"Pu": 3.55}, "net_spin_moment_μB_per_formula_unit": 4.0}, "list_of_orders": [{"order": "spins opposed in 2/3 of the Pu–Pu pairs at 5.87 Å and all at 7.53 Å", "energy_meV_per_magnetic_atom": -0.3}, {"order": "spins opposed in none of the Pu–Pu pairs at 5.87 Å and all at 7.53 Å", "energy_meV_per_magnetic_atom": 0.0}, {"order": "parallel spins", "energy_meV_per_magnetic_atom": 0}, {"order": "spins opposed in 2/3 of the Pu–Pu pairs at 5.87 Å and none at 7.53 Å", "energy_meV_per_magnetic_atom": 0.1}]}, "structure": {"cell": {"a": 5.874, "c": 7.526}, "sites": [["Ba", "1a", 0, 0, 0], ["Ba", "2d", "1/3", "2/3", 0.3194], ["Al", "2d", "1/3", "2/3", 0.7784], ["Pu", "1b", 0, 0, 0.5], ["O", "2d", "1/3", "2/3", 0.0051], ["O", "6i", 0.1727, 0.8273, 0.6818]], "relaxed_in": "r²SCAN+U (U = 1 eV on Pu)", "starting_structure": "a calculated one from the Alexandria database"}, "ground_state": {"method": "r²SCAN+U", "program": "dft", "energy_above_hull_meV_per_atom": 58}, "notes_on_the_results": {"notes": ["By their coarse meshes of k-points, the list's energies can be several meV off.", "The lowest orders that were compared lie within 1 meV per magnetic atom of each other, so in this method the crystal would order only below about 10 K, if at all, unless other pairs of spins couple more strongly.", "The magnetic order is undecided, since the lowest states are too close to rank with confidence. One of them has opposed spins and no net moment, and the values are for another.", "No state is clearly lower than this one, of those found from four collinear starts. The list's distances and energies, per Pu, are from rougher runs with fewer k-points, on the structure relaxed from parallel spins. With the full k-points, and relaxed only where that promised a gain, the best other state lies 0.2 meV per Pu lower. That is so slight that parallel spins are shown by convention. The gap depends on the order: in r²SCAN+U and on the same k-points, another state, with opposed spins and no net moment, has a gap that is 0.09 eV wider.", "The electrons with a U may settle in several states, and this is the lowest that a search found in this cell."]}}